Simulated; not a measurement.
{"formula": "BeSiN2", "space_group": "Pna2_1", "property": "barrier to an ion's migration", "of": {"ion": "Be", "charge": 2, "mechanism": "vacancy", "path": "the easiest"}, "method": {"name": "r²SCAN in a supercell, on paths from nudged elastic bands in the learned potential PET-MAD", "program": "The DFT code, with UPET 0.3.1 and ASE 3.30 for the paths", "known_error": "For doubly charged ions in crystals without moments we have compared only four barriers with measurements, which plain r²SCAN missed by 0.1 to 0.3 eV, three of them too low."}, "notes": ["The barrier is the least energy, above the lowest form of one isolated vacancy, at which the hops that were found join into an endless path. The energy to make the vacancy, its binding to other defects, and zero-point motion are left out.", "The potential's own values and the size corrections come from structures that the learned potential PET-MAD relaxed and DFT didn't. The potential was trained on r²SCAN, and has no notion of charge.", "Each energy has its own size correction, for the strain between the defect and its periodic copies, which the potential finds in a cell of 256 atoms. By a sum over point charges, the charge's interaction with its copies makes the barrier too high by about 0.9 eV divided by the static permittivity, which wasn't calculated.", "Fixed settings of the search for hops, unless a run says otherwise: BFGS relaxes the defect's forms to 0.015 eV/Å or for 150 steps, whichever comes first. A band starts with 5 to 9 images between its ends, and has springs of 1 eV/Å² and the improved tangent. FIRE moves it to 0.3 eV/Å or for 25 steps, and then, with its top image climbing and looser limits for the others, to 0.04 eV/Å or for 80 steps. A band that passes a resting place is split there. A top image that hasn't settled is then moved on its own, by BFGS. A hop is given up if its ends relax to other places, if over 0.12 eV/Å is left on its top image, or if an atom jumps over 2.2 Å between images. In a larger cell BFGS relaxes each form and saddle to 0.01 eV/Å or for 110 steps, with a saddle kept from moving along its band. Any band still running 120 minutes into the search is stopped, and so is any relaxation at 180 minutes.", "Fixed settings of DFT's correction of a hop: it takes up to 10 quasi-Newton steps, which start from the potential's force constants and move no atom over 0.2 Å. They end once the next is predicted to change the energy by under 0.02 eV, or 0.06 after the last that is allowed, and that change is added. A saddle whose first forces reach 0.15 eV/Å (rms) is also tested by a step off it, if any step is left.", "The remaining notes are on the crystal's structure and ground state.", "The gap in r²SCAN is typically 20 to 30% too narrow, by our tests."], "caution": "Some of these results are doubtful; see the notes after them.", "structure": {"cell": {"a": 4.971, "b": 5.741, "c": 4.673}, "sites": [["Be", "4a", 0.083, 0.1253, 0], ["Si", "4a", 0.0851, 0.6251, -0.0003], ["N", "4a", 0.0847, 0.1281, 0.3795], ["N", "4a", 0.0791, 0.6221, 0.374]], "relaxed_in": "r²SCAN", "starting_structure": "a measured one from the Crystallography Open Database"}, "values": {"barrier_eV": 1.99, "path_crosses_the_crystal": "along c", "hops_calculated_in_DFT": [{"between": "two Be sites", "length_Å": 2.87, "saddle_above_the_lowest_form_eV": 1.99}, {"between": "two Be sites", "length_Å": 2.87, "direction": "along ⟨210⟩", "saddle_above_the_lowest_form_eV": 2.05}], "neighbours_of_the_moving_ion": {"at_the_limiting_saddle": "2 N at 1.51 to 1.61 Å", "nearest_other_atom_there": "Si at 2.35 Å", "nearest_N_there_had_they_not_moved": "1.34 to 1.57 Å", "nearest_N_when_it_is_on_its_lattice_site": "4 at 1.77 Å"}, "size_correction_in_the_barrier_eV": -0.1, "by_the_learned_potential_alone": {"barrier_eV": 1.97, "energies_along_the_limiting_hop_without_size_correction_eV": [0.0, 0.94, 2.07, 1.59, 0.94, 0.51, 0.0], "limiting_hop_bows_by_Å": 0.4}}, "ground_state": {"method": "r²SCAN", "program": "dft", "energy_above_hull_meV_per_atom": 0, "magnetic_order": "none"}, "notes_on_the_results": {"notes": ["The supercell has 64 atoms and repeats every 8.9 Å, with the crystal's lattice held. The vacancy is made by removing Be²⁺, against a uniform background charge, so no polaron goes with it.", "On the potential's vacancy and saddle, r²SCAN found forces of 0.17 eV/Å (rms). Relaxing them in r²SCAN moved atoms by up to 0.04 Å. That took 1 step for the vacancy and 1 step for the saddle.", "Joining hops into one network in all three directions takes 2.05 eV, by a calculation that rests partly on structures which only the potential relaxed.", "In the supercell the potential has 2.07 eV for the saddle that limits its own easiest path, and on the same structures, with no atom moved, a second potential, PET-OMat, has 2.18 eV.", "The search follows a limited number of forms and hops, and can miss a lower path. Of 4 candidate hops, 2 were followed to a saddle."]}, "run_times": {"this_property": ["The learned potential PET-MAD, relaxations and nudged elastic bands for a vacancy's hops (63 atoms, at least 2 paths, minima and saddles relaxed again with 255 atoms): 2.4 min on 16 vCPUs (Intel Xeon).", "The learned potential PET-MAD, finite-difference Hessian to precondition DFT's steps, 3 runs (63 atoms): 48 to 57 s each on 4 vCPUs (AMD EPYC), summing to 2.6 min.", "r²SCAN single point, 7 runs (63 atoms, 1 k-point, charged cell): 9 to 10 s each on 4 vCPUs (AMD EPYC), summing to 67 s.", "Together these used 53 vCPU-minutes."]}}